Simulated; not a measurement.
{"formula": "MgHf3Fe8", "space_group": "R3m", "property": "magnetic moments under pressure", "method": {"name": "r²SCAN, from cells of slightly less and more volume with the shape and atoms relaxed, at 0 K", "program": "dft", "known_error": "In our tests of r²SCAN on three strongly magnetic metals, the net moment's fall with pressure was within 12% of the measured one in two of them, but three times too small in YFe₂, and in 29 crystals whose d ln m/d ln V was 1 or more, another meta-GGA found no magnetic order in half, and typically differed by a factor of two in the rest."}, "notes": ["The values leave out spin–orbit coupling.", "The remaining notes are on the crystal's structure and ground state.", "r²SCAN puts the magnetic metals Cr, Fe and Co too low in energy beside many of their compounds, so one that has been made can seem unstable, most of all where that element is among its competing phases.", "r²SCAN can give a metal moments that are too large, or that the real one lacks, and can choose the wrong order."], "structure": {"cell": {"a": 4.947, "c": 24.242}, "sites": [["Mg", "3a", 0, 0, 0], ["Hf", "3a", 0, 0, 0.1234], ["Hf", "3a", 0, 0, 0.5008], ["Hf", "3a", 0, 0, 0.6273], ["Fe", "3a", 0, 0, 0.3134], ["Fe", "3a", 0, 0, 0.8135], ["Fe", "9b", 0.1658, 0.8342, 0.3969], ["Fe", "9b", 0.167, 0.833, 0.8964]], "relaxed_in": "r²SCAN", "starting_structure": "a calculated one from the Alexandria database"}, "values": {"log_moment_slope_with_log_volume": 1.09, "hydrostatic_bulk_modulus_GPa": 134}, "ground_state": {"method": "r²SCAN", "program": "dft", "energy_above_hull_meV_per_atom": 43, "magnetic_order": "ferrimagnetic"}, "notes_on_the_results": {"notes": ["With 2% less and more volume (steps of 0.02 in ln V), and the shape and atoms relaxed, in the same magnetic order, the pressure changes by +2.85 and −2.53 GPa, which is a bulk modulus of 134 GPa. Each 1% of volume changes a by 0.33% and c by 0.34%.", "The integral of the spin density's size, which is 2.01 μB per atom, changes by −2.19% when squeezed and by +2.18% when stretched, so d ln m/d ln V is 1.09. The net moment changes by −0.239 and +0.290 μB per formula unit."]}, "run_times": {"this_property": ["r²SCAN relaxation in a fixed cell, 5 runs (12 atoms, 500 k-points, spin-polarised, 3 steps): 32 to 98 s each on 16 vCPUs, summing to 4.8 min."]}}